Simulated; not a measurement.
{"formula": "RbCeGeS4", "space_group": "P2_1/m", "property": "relaxed structure and formation energy", "method": {"name": "r²SCAN+rVV10", "program": "dft", "known_error": "On compounds with a large volume per atom in our tests, it missed measured formation enthalpies by 0.06 eV per atom and volumes by 1.7% on average. Its competing phases and elements may have used any of our builds. Put on one zero, their energies agreed within 0.13 meV per atom in nine of ten, but about one magnetic run in fifty ended in another state."}, "notes": ["A learned potential took the relaxation's first steps, and DFT finished it. No distortion of lower symmetry was looked for, except any that an order of spins or orbitals brings, so the crystal may be unstable against one.", "The hull is built from a list of measured and predicted phases of these elements, in the same method. Most of those were relaxed by a learned potential and then loosely by DFT, which in a few left the potential's cell as it was.", "A label such as S1 counts that element's sites, in the structure's order.", "The formation energy is relative to bcc Rb, fcc Ce, diamond Ge and orthorhombic S₈.", "Our list of phases has no other structure of this formula, so none was compared.", "r²SCAN leaves the 4f electron of trivalent Ce at the Fermi level, which can make an insulator a metal. A partly filled 4f shell has several states in r²SCAN, and a calculation can end in one that is up to 0.1 eV per atom above the lowest.", "Its gap is called direct or indirect in the zone of the magnetic cell, which is twice as large as the crystal's primitive cell and folds its bands.", "r²SCAN+rVV10 can choose the wrong magnetic order, or give one to a crystal that really has none.", "The moment on Ce is the spin alone, without the orbital moment, which opposes the spin and is usually larger."], "caution": "Some of these results are doubtful; see the notes after them.", "values": {"formation_energy_eV_per_atom": -1.483, "energy_above_hull_meV_per_atom": 0, "cohesive_energy_eV_per_atom": 4.56, "band_gap_eV": 1.0, "gap_is_direct": true, "least_direct_gap_eV": 1.0, "density_g_per_cm3": 3.79, "volume_Å3_per_atom": 26.71, "magnetic_order": "antiferromagnetic", "kind_of_order_is_decided_in_this_method": true, "net_moment_μB_per_formula_unit": 0.0, "dimensions_of_bonding": 3, "is_polar": false, "nearest_neighbours_Å": {"Ge–S": 2.19, "Ce–S": 2.87, "Rb–S": 3.32}, "neighbours": {"Rb": "8 S at 3.32 to 3.50 Å", "Ce": "8 S (6 at 2.87 to 2.95 and 2 at 3.51 Å) and 2 Ge at 3.46 and 3.49 Å [1 more S at 4.07 Å]", "Ge": "4 S (1 at 2.19, 2 at 2.21 and 1 at 2.22 Å) [GeS₄ tetrahedron, angles 102 to 114°]", "S1": "1 Ge at 2.22 Å, 3 Ce (1 at 2.88 and 2 at 3.51 Å) and 1 Rb at 3.32 Å", "S2": "1 Ge at 2.19 Å, 1 Ce at 2.87 Å and 3 Rb (1 at 3.38 and 2 at 3.50 Å)", "S3": "1 Ge at 2.21 Å, 2 Ce at 2.94 and 2.95 Å and 2 Rb at 3.46 and 3.49 Å"}, "shortest_distances_of_other_pairs_Å": {"Rb–Ge": 3.87}, "lowest_mixture_of_other_formulas": [{"formula": "Rb2Ge2S5", "space_group": "C2/c", "share_of_atoms": 0.536, "formation_energy_eV_per_atom": -0.922, "structure_is_from": "the Materials Project"}, {"formula": "Ce3S5", "space_group": "Pnma", "share_of_atoms": 0.381, "formation_energy_eV_per_atom": -2.321, "structure_is_by_analogy": true}, {"formula": "Rb2GeS3", "space_group": "C2/m", "share_of_atoms": 0.071, "formation_energy_eV_per_atom": -1.125, "structure_is_from": "the Materials Project"}, {"formula": "Ge", "share_of_atoms": 0.012}], "energy_above_that_mixture_meV_per_atom": -25}, "structure": {"cell": {"a": 6.606, "b": 6.65, "c": 8.956, "beta": 108.07}, "sites": [["Rb", "2e", 0.234, 0.25, 0.4368], ["Ce", "2e", 0.2637, 0.25, 0.9465], ["Ge", "2e", 0.7122, 0.25, 0.8193], ["S", "2e", 0.9101, 0.25, 0.0699], ["S", "2e", 0.9092, 0.25, 0.663], ["S", "4f", 0.4915, 0.5077, 0.7829]], "relaxed_in": "r²SCAN+rVV10", "before_relaxation": {"source": "a calculated one from the Alexandria database", "space_group": "P2_1/m", "cell": {"a": 6.678, "b": 6.744, "c": 9.174, "beta": 107.45}, "sites": [["Rb", "2e", 0.2324, 0.25, 0.4361], ["Ce", "2e", 0.2684, 0.25, 0.9485], ["Ge", "2e", 0.7194, 0.25, 0.8259], ["S", "2e", 0.9166, 0.25, 0.0697], ["S", "2e", 0.9185, 0.25, 0.6726], ["S", "4f", 0.4971, 0.5059, 0.7908]]}}, "notes_on_the_results": {"notes": ["Through its 8 S, Ce shares edges with 4 Ce and 4 Ge, and corners with 2 Ce. Through its 4 S, Ge shares edges with 4 Ce. That count leaves out Rb.", "Beside the open 4f shell of trivalent Ce, the gap in r²SCAN+rVV10 usually opens at the 4f levels, and one of this size was typically a third of HSE06's in our tests."]}, "run_times": {"relaxation_and_ground_state": ["The learned potential PET-MAD, first guess at the structure, which DFT may not use (14 atoms): 9 s on 4 vCPUs (Intel Xeon).", "r²SCAN+rVV10 single point (14 atoms, 24 k-points, spin-polarised): 1.8 min on 4 vCPUs (Intel Xeon).", "r²SCAN+rVV10 single point, 15 runs (spin-polarised): from 17 s (14 atoms, 72 k-points, light settings) to 77 s (14 atoms, 128 k-points) on 16 vCPUs, summing to 9.4 min.", "r²SCAN+rVV10 relaxation (14 atoms, 54 k-points, spin-polarised, 7 steps): 90 s on 16 vCPUs (AMD EPYC).", "r²SCAN+rVV10 single point (14 atoms, 54 k-points, light settings): 17 s on 4 vCPUs (Intel Xeon).", "r²SCAN+rVV10 single point, 3 runs (28 atoms, spin-polarised): from 29 s (36 k-points, light settings) to 90 s (48 k-points) on 16 vCPUs (Intel Xeon), summing to 2.8 min.", "r²SCAN+rVV10 single point with band energies, 2 runs (28 atoms, 48 k-points, spin-polarised): 2.1 min (bands at 44 k-points) and 3.0 min (bands at 115 k-points) on 16 vCPUs (Intel Xeon).", "Together these used 5.1 vCPU-hours."]}}